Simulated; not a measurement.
{"formula": "Ag2NiPO4", "space_group": "Pmn2_1", "property": "magnetic moments under pressure", "method": {"name": "r²SCAN+U (U = 2.4 eV on Ni), from cells of slightly less and more volume with the shape and atoms relaxed, at 0 K", "program": "dft", "known_error": "In our tests of r²SCAN on three strongly magnetic metals, the net moment's fall with pressure was within 12% of the measured one in two of them, but three times too small in YFe₂, and in 29 crystals whose d ln m/d ln V was 1 or more, another meta-GGA found no magnetic order in half, and typically differed by a factor of two in the rest."}, "notes": ["The remaining notes are on the crystal's structure and ground state.", "r²SCAN+U can choose the wrong magnetic order, or give one to a crystal that really has none."], "caution": "Some of these results are doubtful; see the notes after them.", "values": {"log_moment_slope_with_log_volume": 0.09, "hydrostatic_bulk_modulus_GPa": 63.2}, "structure": {"cell": {"a": 6.208, "b": 7.123, "c": 4.735}, "sites": [["Ag", "4b", 0.235, 0.1093, 0], ["Ni", "2a", 0, 0.6579, 0.0077], ["P", "2a", 0, 0.3966, 0.5307], ["O", "2a", 0, 0.4003, 0.8553], ["O", "2a", 0, 0.6007, 0.4193], ["O", "4b", 0.1998, 0.2867, 0.4289]], "relaxed_in": "r²SCAN+U (U = 2.4 eV on Ni)", "starting_structure": "a calculated one from the Alexandria database"}, "ground_state": {"method": "r²SCAN+U", "program": "dft", "energy_above_hull_meV_per_atom": 183, "magnetic_order": "antiferromagnetic"}, "notes_on_the_results": {"notes": ["With 2% less and more volume (steps of 0.02 in ln V), and the shape and atoms relaxed, in the same magnetic order, the pressure changes by +1.32 and −1.21 GPa, which is a bulk modulus of 63.2 GPa. Each 1% of volume changes a by 0.02%, b by 0.83% and c by 0.15%.", "The integral of the spin density's size, which is 0.25 μB per atom, changes by −0.17% when squeezed and by +0.20% when stretched, so d ln m/d ln V is 0.09.", "Its elastic constants didn't settle whether the structure is mechanically stable, and these results are for it with its symmetry kept.", "The remaining notes are on the crystal's structure and ground state.", "The crystal comes out as a metal with its U, which suits insulators: a U favours moments, and an order of charges or orbitals that would open a gap can be missed."]}, "run_times": {"this_property": ["r²SCAN+U relaxation in a fixed cell, 7 runs (32 atoms, 245 k-points, spin-polarised): from 6.3 min (7 steps) to 8.2 min (6 steps) on 16 vCPUs (Intel Xeon), summing to 52 min."]}}